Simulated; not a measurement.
{"formula": "Sr2Zn2Sn", "space_group": "C2/m", "property": "Mössbauer parameters", "of": {"nucleus": "119Sn"}, "method": {"name": "r²SCAN", "program": "dft", "known_error": "In our tests its isomer shifts missed 27 measured ones by 0.12 mm/s on average, and its splittings were typically a quarter off, and too large for tin(II)."}, "notes": ["The parameters are for atoms at rest. Velocities are for the γ ray of 23.87 keV. The splitting has the sign of eQVzz, for the excited level's tabulated quadrupole moment Q of −132 mb (Stone, IAEA, INDC(NDS)-0833, 2021).", "The isomer shift is against CaSnO₃ or SnO₂, from the density at the nucleus by a straight line that is fitted to the measured shifts of 27 sites. How well it ranks similar crystals hasn't been tested.", "Spin–orbit coupling is left out, which can move the gradients at and beside Sn. In our tests it moved some heavy elements' by next to nothing, and Bi's in Bi₂Se₃ by over half."], "values": {"sites": {"Sn": {"isomer_shift_mm_per_s": 1.88, "quadrupole_splitting_mm_per_s": 0.11, "Vzz_1e21_V_per_m2": -1.17, "asymmetry": 0.8, "Vzz_axis": "along b"}}}, "structure": {"cell": {"a": 11.445, "b": 4.747, "c": 11.766, "beta": 117.27}, "sites": [["Sr", "4i", 0.0235, 0, 0.3426], ["Sr", "4i", 0.1983, 0, 0.1101], ["Zn", "4i", 0.3677, 0, 0.4482], ["Zn", "4i", 0.4952, 0, 0.1073], ["Sn", "4i", 0.2738, 0, 0.6616]], "relaxed_in": "r²SCAN", "starting_structure": "a calculated one from the Alexandria database"}, "ground_state": {"method": "r²SCAN", "program": "dft", "energy_above_hull_meV_per_atom": 96, "magnetic_order": "none"}, "notes_on_the_results": {"notes": ["At Sn, a coarser mesh of k-points changes the quadrupole splitting by 0.01 mm/s.", "By Löwdin's projections, Sn's valence shell holds 1.43 s and 3.61 p electrons, of which the p orbital along the axis of Vzz holds 1.22 electrons, and the two across it 1.20 each on average. These counts move charge from anions to cations, so they compare only between sites with like neighbours, and to about 0.03 electron. In our tests an imbalance of under 0.2 electron followed the gradient poorly. In a few test crystals an s electron was worth about +3.6 mm/s of shift, and a p electron −0.4."]}, "run_times": {"this_property": ["r²SCAN single point with electric field gradients, 2 runs (10 atoms): 21 s (800 k-points) and 43 s (1,512 k-points) on 16 vCPUs (AMD EPYC).", "r²SCAN single point (10 atoms, 384 k-points): 23 s on 16 vCPUs (AMD EPYC).", "Together these used 23 vCPU-minutes."]}}